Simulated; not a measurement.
{"material": "amorphous Sr₀.₆Ta₀.₄O₁.₆ on monolayer MoS₂", "family": "amorphous insulators on monolayer channels", "design": {"channel": "MoS2", "host": "Sr", "guest": "Ta", "share": 0.4, "nitrogen": 0}, "what": "one cell of amorphous Sr₀.₆Ta₀.₄O₁.₆", "formula": "Sr24Ta16O64", "method": "Quenched from the melt with the learned potential PET-MAD, which also gave the vibrations, and relaxed with its cell in r²SCAN (our DFT code). The gap with vibrations is from one snapshot, so its difference from the gap at rest is noisy. A gap is at Γ. It passes over one filled level for every 20 anions, and up to as many empty ones that are spread over fewer than ten atoms. The optical permittivity is from r²SCAN in VASP.", "check_against_measurements": {"summary": "This method failed its check, against 20 barriers for holes by photoemission on MoS₂ and WS₂ of one or more layers. A change of insulator was 1.31 eV off (root mean square), where 0.5 was allowed and predicting no change gives 1.28. The values were 1.0 eV off, and the worst, one each of TiO₂ and ZnO, 2.5 eV. Three changes of channel on silica were 0.95 eV off, against 0.57. Six conduction edges by internal photoemission were from 0.4 eV too low to 1.4 eV too high. These figures are from before hydrogen was tethered to the anions in the melt. The channel's gap, which the barrier for electrons subtracts, is unchecked, as are the density, the permittivity and the bonds.", "properties": {}}, "caveats": ["By our own rule, a cell is partly crystallised if its cations' strongest Bragg peak is over half a perfect crystal's. Glassy ones have 0.15 to 0.4 of it, and some lie between.", "The hybrid's gaps of these glasses can miss those of real films by about 2 eV either way. Silica's is 9.9 eV against a measured 8.9 (Afanas'ev and Stesmans, 2000)."], "quench_ps": 13.8, "partly_crystallised": false, "density_g_cm3": 5.686, "optical_permittivity_zz": 3.201, "gap_ev": {"r2scan": 4.254, "hse06": 5.268, "dielectric_dependent_pbe0": 6.577, "dielectric_dependent_pbe0_with_vibrations": 6.379}, "cations": {"Sr": {"anions_around": 6.375, "median_bond_angstrom": 2.542}, "Ta": {"anions_around": 5.062, "median_bond_angstrom": 1.907}}, "largest_force_left_ev_angstrom": 0.04, "structure_from_learned_potential": {"lattice_angstrom": [[12.222, 0.0, 0.0], [0.0, 12.222, 0.0], [0.0, 0.0, 12.222]], "sites_fractional": [["Sr", 0.7393, 0.5693, 0.4684], ["O", 0.5842, 0.9491, 0.1722], ["O", 0.1159, 0.0836, 0.2005], ["Sr", 0.159, 0.0859, 0.5502], ["Ta", 0.4582, 0.0434, 0.5285], ["O", 0.7858, 0.2374, 0.2128], ["O", 0.5068, 0.0999, 0.6611], ["Ta", 0.5928, 0.4855, 0.6905], ["O", 0.7159, 0.7718, 0.4963], ["O", 0.3222, 0.5036, 0.1123], ["O", 0.3417, 0.1319, 0.5068], ["Ta", 0.5148, 0.2274, 0.9948], ["O", 0.2789, 0.4976, 0.787], ["O", 0.9642, 0.1114, 0.5365], ["Ta", 0.8442, 0.3664, 0.2662], ["Sr", 0.9201, 0.5209, 0.7534], ["Ta", 0.1737, 0.945, 0.2394], ["O", 0.2015, 0.6672, 0.0516], ["Sr", 0.0293, 0.7762, 0.0218], ["Sr", 0.902, 0.8276, 0.3473], ["O", 0.6373, 0.8131, 0.7206], ["Sr", 0.4596, 0.7428, 0.6774], ["Sr", 0.0379, 0.794, 0.6456], ["O", 0.3151, 0.714, 0.8234], ["O", 0.9388, 0.5196, 0.5387], ["O", 0.5654, 0.6553, 0.3662], ["O", 0.4073, 0.906, 0.8036], ["Ta", 0.4527, 0.5708, 0.4284], ["O", 0.7561, 0.4796, 0.197], ["O", 0.6473, 0.1741, 0.9453], ["O", 0.2986, 0.9776, 0.1551], ["O", 0.2052, 0.9097, 0.6699], ["Sr", 0.6349, 0.1206, 0.2382], ["Sr", 0.4134, 0.5403, 0.9314], ["O", 0.88, 0.6389, 0.3542], ["Ta", 0.2558, 0.8702, 0.8108], ["O", 0.7372, 0.985, 0.6482], ["O", 0.1892, 0.3271, 0.2332], ["Ta", 0.1002, 0.3526, 0.3507], ["Sr", 0.2093, 0.4474, 0.5992], ["O", 0.8394, 0.4241, 0.9147], ["Sr", 0.8365, 0.2232, 0.9906], ["Sr", 0.378, 0.3739, 0.2419], ["Ta", 0.3088, 0.6579, 0.1588], ["Ta", 0.7622, 0.8257, 0.6284], ["O", 0.9849, 0.4636, 0.3009], ["Sr", 0.9112, 0.3088, 0.551], ["O", 0.1611, 0.3017, 0.9419], ["O", 0.5106, 0.3604, 0.668], ["Ta", 0.8266, 0.0509, 0.5288], ["Sr", 0.93, 0.0933, 0.2468], ["Sr", 0.2202, 0.1202, 0.0368], ["Sr", 0.2574, 0.7775, 0.4426], ["O", 0.9791, 0.1722, 0.863], ["O", 0.7379, 0.4556, 0.6611], ["O", 0.4741, 0.4201, 0.4132], ["O", 0.1175, 0.771, 0.8289], ["O", 0.0646, 0.7202, 0.4533], ["O", 0.181, 0.9536, 0.3918], ["O", 0.5612, 0.5833, 0.8027], ["O", 0.3569, 0.5897, 0.308], ["O", 0.4738, 0.3484, 0.9155], ["O", 0.0342, 0.3629, 0.7125], ["O", 0.7956, 0.0127, 0.3823], ["O", 0.7399, 0.8073, 0.2163], ["O", 0.1473, 0.4957, 0.4125], ["O", 0.4148, 0.1238, 0.9472], ["Ta", 0.0051, 0.5824, 0.4193], ["O", 0.7929, 0.0395, 0.1083], ["O", 0.9655, 0.2679, 0.34], ["Ta", 0.833, 0.5002, 0.0473], ["Ta", 0.0894, 0.2601, 0.8136], ["O", 0.7588, 0.1854, 0.5537], ["O", 0.2503, 0.7783, 0.2462], ["O", 0.5046, 0.2482, 0.1466], ["O", 0.9437, 0.5982, 0.0595], ["O", 0.356, 0.6249, 0.5352], ["O", 0.5589, 0.0855, 0.422], ["O", 0.5622, 0.5714, 0.5689], ["O", 0.7067, 0.5847, 0.0133], ["O", 0.1955, 0.1877, 0.731], ["O", 0.0717, 0.5477, 0.8873], ["Sr", 0.5997, 0.8659, 0.3577], ["Sr", 0.3863, 0.2305, 0.758], ["O", 0.2137, 0.9528, 0.9289], ["O", 0.1409, 0.2884, 0.4819], ["O", 0.8342, 0.8276, 0.0062], ["O", 0.9187, 0.3721, 0.113], ["Sr", 0.5973, 0.9973, 0.8045], ["O", 0.0372, 0.8771, 0.2023], ["Sr", 0.4368, 0.9074, 0.0376], ["Sr", 0.1119, 0.4618, 0.0633], ["Ta", 0.7269, 0.9024, 0.09], ["Sr", 0.717, 0.7233, 0.8804], ["O", 0.4393, 0.7052, 0.0958], ["O", 0.768, 0.3795, 0.4021], ["O", 0.8491, 0.7261, 0.7098], ["O", 0.1171, 0.6097, 0.6694], ["Sr", 0.6322, 0.6422, 0.1785], ["O", 0.6267, 0.8809, 0.9684], ["O", 0.8941, 0.8949, 0.5547], ["Ta", 0.1786, 0.6164, 0.8075], ["Sr", 0.6026, 0.2811, 0.5012], ["O", 0.4401, 0.8901, 0.5112]]}, "structure_after_r2scan": {"lattice_angstrom": [[12.023, 0.149, 0.399], [0.149, 12.233, -0.276], [0.399, -0.276, 11.979]], "sites_fractional": [["Sr", 0.7907, 0.5785, 0.4996], ["O", 0.5776, 0.9364, 0.1869], ["O", 0.1115, 0.1212, 0.2761], ["Sr", 0.1629, 0.0847, 0.5545], ["Ta", 0.4674, 0.0664, 0.5321], ["O", 0.7507, 0.2447, 0.2358], ["O", 0.5214, 0.1089, 0.6664], ["Ta", 0.5958, 0.4613, 0.7046], ["O", 0.7371, 0.7763, 0.5], ["O", 0.2965, 0.5192, 0.1004], ["O", 0.346, 0.1592, 0.5355], ["Ta", 0.5457, 0.2682, 0.9579], ["O", 0.2875, 0.4895, 0.8108], ["O", 0.9674, 0.1186, 0.5638], ["Ta", 0.8401, 0.3681, 0.2566], ["Sr", 0.9314, 0.5249, 0.7464], ["Ta", 0.1808, 0.9766, 0.2494], ["O", 0.1273, 0.6231, 0.2212], ["Sr", 0.036, 0.7985, 0.0225], ["Sr", 0.9254, 0.819, 0.3568], ["O", 0.6526, 0.8138, 0.7345], ["Sr", 0.476, 0.745, 0.689], ["Sr", 0.0616, 0.7764, 0.6392], ["O", 0.32, 0.7182, 0.839], ["O", 0.9945, 0.5047, 0.509], ["O", 0.5389, 0.6956, 0.388], ["O", 0.407, 0.9065, 0.8288], ["Ta", 0.4798, 0.5756, 0.4573], ["O", 0.7485, 0.4908, 0.1943], ["O", 0.6252, 0.136, 0.9667], ["O", 0.3009, 0.0273, 0.1589], ["O", 0.223, 0.9041, 0.6706], ["Sr", 0.5937, 0.1283, 0.1933], ["Sr", 0.4384, 0.5514, 0.9475], ["O", 0.9146, 0.6283, 0.3452], ["Ta", 0.2523, 0.8779, 0.8197], ["O", 0.7478, 0.9893, 0.6684], ["O", 0.1983, 0.2945, 0.1857], ["Ta", 0.1003, 0.2977, 0.3172], ["Sr", 0.1835, 0.4441, 0.5698], ["O", 0.7044, 0.3365, 0.9599], ["Sr", 0.8251, 0.1819, 0.9892], ["Sr", 0.3562, 0.3997, 0.2414], ["Ta", 0.2882, 0.6546, 0.1898], ["Ta", 0.7815, 0.8274, 0.6354], ["O", 0.9998, 0.4279, 0.2664], ["Sr", 0.9141, 0.3121, 0.5419], ["O", 0.112, 0.2929, 0.9455], ["O", 0.5101, 0.373, 0.6143], ["Ta", 0.8322, 0.0569, 0.5479], ["Sr", 0.9085, 0.0825, 0.2525], ["Sr", 0.2435, 0.1557, 0.0209], ["Sr", 0.2994, 0.7908, 0.4405], ["O", 0.9515, 0.1559, 0.8323], ["O", 0.7496, 0.4466, 0.674], ["O", 0.4934, 0.4413, 0.3762], ["O", 0.1224, 0.7793, 0.8311], ["O", 0.1105, 0.696, 0.4459], ["O", 0.2026, 0.9537, 0.398], ["O", 0.5592, 0.5939, 0.7855], ["O", 0.3506, 0.6118, 0.3175], ["O", 0.5384, 0.3772, 0.8363], ["O", 0.0336, 0.356, 0.7098], ["O", 0.812, 0.995, 0.4026], ["O", 0.747, 0.7976, 0.2186], ["O", 0.176, 0.4444, 0.3624], ["O", 0.4157, 0.2032, 0.9117], ["Ta", 0.0551, 0.571, 0.3699], ["O", 0.7802, 0.029, 0.1111], ["O", 0.9422, 0.2568, 0.33], ["Ta", 0.7646, 0.4606, 0.0303], ["Ta", 0.0695, 0.2448, 0.8068], ["O", 0.756, 0.1889, 0.5444], ["O", 0.255, 0.814, 0.2119], ["O", 0.4998, 0.3037, 0.1049], ["O", 0.8562, 0.538, 0.9356], ["O", 0.3578, 0.6237, 0.5519], ["O", 0.5598, 0.1016, 0.4066], ["O", 0.5879, 0.5649, 0.566], ["O", 0.6383, 0.5557, 0.0171], ["O", 0.1956, 0.1731, 0.7418], ["O", 0.1068, 0.6041, 0.9563], ["Sr", 0.6244, 0.8867, 0.3746], ["Sr", 0.3819, 0.2641, 0.7286], ["O", 0.1935, 0.9661, 0.9398], ["O", 0.1265, 0.2695, 0.4651], ["O", 0.8409, 0.8156, 0.0008], ["O", 0.8851, 0.358, 0.0863], ["Sr", 0.5857, 0.9955, 0.8159], ["O", 0.0418, 0.9188, 0.2044], ["Sr", 0.4246, 0.8819, 0.0663], ["Sr", 0.0976, 0.4529, 0.0788], ["Ta", 0.723, 0.8865, 0.0951], ["Sr", 0.7197, 0.6976, 0.8822], ["O", 0.4249, 0.6916, 0.1038], ["O", 0.7782, 0.4083, 0.4016], ["O", 0.8607, 0.7084, 0.693], ["O", 0.1152, 0.5939, 0.7004], ["Sr", 0.6075, 0.6465, 0.1969], ["O", 0.6212, 0.8514, 0.9832], ["O", 0.9182, 0.8919, 0.5674], ["Ta", 0.1967, 0.616, 0.8272], ["Sr", 0.6214, 0.2949, 0.4487], ["O", 0.4518, 0.9137, 0.5175]]}, "run_times": ["r²SCAN and HSE06 on the channel in our DFT code, 2 runs (3 to 12 atoms): 8 to 30 s each on 16 vCPUs (AMD EPYC, Intel Xeon).", "melt, quench and vibrations of the glass with PET-MAD, 6 runs (104 atoms): 2,223 to 2,954 s each on 4 vCPUs (AMD EPYC).", "r²SCAN relaxation of the glass in our DFT code, 6 runs (104 atoms): 167 to 684 s each on 16 vCPUs (AMD EPYC).", "levels of the glass in our DFT code, once with HSE06 and twice with dielectric-dependent PBE0, 6 runs (104 atoms): 292 to 450 s each on 16 vCPUs (AMD EPYC).", "melt and quench of the film with PET-MAD, 16 runs (116 atoms): 788 to 2,060 s each on 4 vCPUs (AMD EPYC, Intel Xeon).", "relaxation of the sheet on the film with PET-MAD and D3, 16 runs (152 atoms): 304 to 1,054 s each on 4 vCPUs (AMD EPYC, Intel Xeon).", "r²SCAN+rVV10 relaxation of the stack in our DFT code, 16 runs (152 atoms): 74 to 151 s each on 16 vCPUs (AMD EPYC, Intel Xeon)."]}